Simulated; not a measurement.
{"formula": "MnTa6C3S6", "space_group": "C2/m", "property": "altermagnetism and spin splitting", "method": {"name": "r²SCAN", "program": "dft", "known_error": "Its classing of a given order agreed with a second analysis for all 137 antiferromagnets in our tests, so it is as sure as the calculated order and structure."}, "notes": ["The values leave out spin–orbit coupling.", "The remaining notes are on the crystal's structure and ground state.", "r²SCAN can give a metal moments that are too large, or that the real one lacks, and can choose the wrong order."], "structure": {"cell": {"a": 5.746, "b": 9.956, "c": 9.005, "beta": 102.25}, "sites": [["Mn", "2a", 0, 0, 0], ["Ta", "4i", 0.1241, 0, 0.373], ["Ta", "8j", 0.1237, 0.3334, 0.3705], ["C", "2d", 0, 0.5, 0.5], ["C", "4h", 0, 0.1679, 0.5], ["S", "4i", 0.2738, 0, 0.8152], ["S", "8j", 0.2296, 0.1677, 0.1854]], "relaxed_in": "r²SCAN", "starting_structure": "a calculated one from the Materials Project"}, "values": {"is_altermagnet": false, "largest_spin_moment_within_a_sphere_μB": 4.21}, "ground_state": {"method": "r²SCAN", "program": "dft", "energy_above_hull_meV_per_atom": 0, "magnetic_order": "antiferromagnetic"}, "notes_on_the_results": {"notes": ["In the calculated order, spins are opposed in 2/3 of the Mn–Mn pairs at 5.75 Å. The real crystal's pattern can be another.", "It isn't an altermagnet, since a translation takes one spin's atoms to the other's, which makes the two spins' bands the same at every k-point. None of the orders that were searched is one."]}}